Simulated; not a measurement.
{"formula": "TaCoRhGa", "space_group": "F-43m", "property": "Bader charges", "method": {"name": "r²SCAN, with Bader's analysis of the density", "program": "our DFT code", "known_error": "In our tests on over 100 crystals, our DFT code's and VASP's mean charges of an element differed by 0.01 e in the median, and by about 0.3 e at most, in perchlorates, where our DFT code's match a calculation with all the electrons."}, "notes": ["A Bader charge is not an oxidation state: in a salt it's usually smaller, and in an alloy it also counts how the atoms share the space.", "Our own script averages the atoms' charges, and gives any maximum of the density on a bond between two like atoms of a non-metal or metalloid to those atoms.", "Electrons between the atoms, as in an electride, count as an atom's unless the density has a maximum there.", "The values leave out spin–orbit coupling.", "The remaining notes are on the crystal's structure and ground state.", "r²SCAN puts the magnetic metals Cr, Fe and Co too low in energy beside many of their compounds, so one that has been made can seem unstable, most of all where that element is among its competing phases.", "r²SCAN can give a metal moments that are too large, or that the real one lacks, and can choose the wrong order."], "caution": "The crystal's structure or ground state is in some doubt; see the notes after the results.", "structure": {"cell": {"a": 6.089}, "sites": [["Ta", "4a", 0, 0, 0], ["Co", "4c", 0.25, 0.25, 0.25], ["Rh", "4d", 0.75, 0.75, 0.75], ["Ga", "4b", 0.5, 0.5, 0.5]], "relaxed_in": "r²SCAN", "starting_structure": "a calculated one from the Alexandria database"}, "values": {"mean_charges_e": {"Ta": 1.3, "Co": -0.25, "Rh": -1.24, "Ga": 0.19}, "mean_basin_volumes_Å3": {"Ta": 13.3, "Co": 12.6, "Rh": 17.9, "Ga": 12.7}}, "ground_state": {"method": "r²SCAN", "program": "our DFT code", "energy_above_hull_meV_per_atom": 38, "magnetic_order": "ferromagnetic"}, "notes_on_the_results": {"notes": ["The remaining notes are on the crystal's structure and ground state.", "The crystal's relaxation moved far from the starting structure.", "The crystal's relaxation began in space group I-4m2 with 4 atoms in the primitive cell, and ended within 0.03 Å of the higher symmetry of space group F-43m.", "The gap depends on the magnetic order: on the k-points of the final runs in r²SCAN, an order with opposed spins at +16.5 meV per Co has a gap of about 0.3 eV, where the given order has none."]}, "run_times": {"this_property": ["Our DFT code, r²SCAN single point with Bader charges (4 atoms, 4,608 k-points, spin-polarised): 2.0 min on 4 vCPUs (AMD EPYC)."]}}